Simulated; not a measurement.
{"formula": "Gd4UN5", "space_group": "I4/m", "property": "magnetic ground state among collinear orders", "method": {"name": "r²SCAN", "program": "dft", "known_error": "On compounds of Ce, Yb and the actinides in our tests, it told rightly whether a magnet has a net moment or is an antiferromagnet in 29 of 41, and gave moments to 30 of 43 that have no magnetic order. Its competing phases and elements may have used any of our builds. Put on one zero, their energies agreed within 0.13 meV per atom in nine of ten, but about one magnetic run in fifty ended in another state."}, "notes": ["The moments are spins alone, and a site's is that within a sphere whose radius is about 0.4 of its atom's shortest bond.", "A label such as N1 counts that element's sites, in the structure's order.", "The values with spin–orbit coupling rest on a further run, with no atom moved and the spins started along c. All the others leave it out. A small change in an actinide's spin doesn't show that the coupling matters little.", "A partly filled 5f shell has several states in r²SCAN, and a calculation can end in one that is up to 0.1 eV per atom above the lowest, with another gap and another ranking of the magnetic orders. In our tests, r²SCAN's volumes for metals with moments on uranium ran from 4% too small to 7% too large. In our tests against measurement, r²SCAN bound U₂N₃ too strongly, by 0.12 to 0.15 eV per atom, though it had UN's formation energy right.", "The moments on uranium are the spins alone, without the orbital moment, which opposes the spin and is usually as large or larger. The real moments on uranium, and their order, may be quite different, and in many such metals they vanish.", "DFT can miss strong correlation in the 5f bands of uranium, so the real states at the Fermi level may be quite different.", "r²SCAN can give a metal moments that are too large, or that the real one lacks, and can choose the wrong order."], "caution": "Some of these results are doubtful; see the notes after them.", "values": {"magnetic_order": "antiferromagnetic", "kind_of_order_is_decided_in_this_method": false, "net_moment_μB_per_formula_unit": 0.0, "site_moments_μB": {"Gd": [6.94, -6.94], "U": [1.26, -1.26], "N1": [0.14, -0.14], "N2": [0.09, -0.09, 0.06, -0.06]}, "with_spin_orbit": {"sizes_of_spin_moments_μB": {"Gd": 6.91, "U": 1.11}}, "without_it_on_the_same_k_points": {"sizes_of_spin_moments_μB": {"Gd": 6.94, "U": 1.27}}, "list_of_orders": [{"order": "the ground state's order (spins opposed in none of the U–U pairs at 4.96 Å, half at 6.06 Å, all of the Gd–Gd pairs at 3.47 Å, 3/8 at 3.50 Å and 1/6 of the Gd–U pairs at 3.50 Å)", "energy_meV_per_magnetic_atom": -2.9}, {"order": "spins opposed in none of the U–U pairs at 4.96 Å, all at 6.06 Å, none of the Gd–Gd pairs at 3.47 Å, 3/4 at 3.50 Å and 2/3 of the Gd–U pairs at 3.50 Å", "energy_meV_per_magnetic_atom": -2.5}, {"order": "spins opposed in none of the U–U pairs at 4.96 Å, half at 6.06 Å, all of the Gd–Gd pairs at 3.47 Å, 5/8 at 3.50 Å and 2/3 of the Gd–U pairs at 3.50 Å", "energy_meV_per_magnetic_atom": -0.1}, {"order": "parallel spins", "energy_meV_per_magnetic_atom": 0}, {"order": "spins opposed in all of the U–U pairs at 4.96 Å, half at 6.06 Å, half of the Gd–Gd pairs at 3.47 Å, half at 3.50 Å and 1/3 of the Gd–U pairs at 3.50 Å", "energy_meV_per_magnetic_atom": 1.9}, {"order": "Gd opposed to U (spins opposed in none of the U–U pairs at 4.96 Å, none at 6.06 Å, none of the Gd–Gd pairs at 3.47 Å, none at 3.50 Å and all of the Gd–U pairs at 3.50 Å) (0.6 μB on U)", "energy_meV_per_magnetic_atom": 6.5}]}, "structure": {"cell": {"a": 7.809, "c": 4.966}, "sites": [["Gd", "8h", 0.1997, 0.4015, 0], ["U", "2a", 0, 0, 0], ["N", "2b", 0, 0, 0.5], ["N", "8h", 0.0934, 0.7171, 0]], "relaxed_in": "r²SCAN", "starting_structure": "a guess, made by putting other elements into another crystal's structure, and relaxing or resizing it with learned potentials"}, "ground_state": {"method": "r²SCAN", "program": "dft", "energy_above_hull_meV_per_atom": 6}, "notes_on_the_results": {"notes": ["By their coarse meshes of k-points, the list's energies can be several meV off.", "The magnetic order is undecided, since the lowest states are too close to rank with confidence. One of them has a net moment of 30.0 μB per formula unit, and the values are for another. U spins are parallel out to 4.97 Å, and opposed in half of the U–U pairs at 6.05 Å and in all at 7.81 Å. Gd spins are opposed in 3/7 of the Gd–Gd pairs at 3.49 Å and in half at 3.52 Å. The pairs of U spins that N bridges at over 140° are U–N–U at 4.97 Å (180°), all parallel.", "This is the lowest state found from 13 collinear starts. The list's distances and energies, per Gd or U atom, are from rougher runs with fewer k-points, on the structure relaxed from parallel spins. With the two compared states relaxed and with the full k-points, this state lies 3.8 meV per Gd or U atom below parallel spins. The list leaves out further states, from +4.8 up."]}}